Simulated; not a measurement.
{"formula": "PdPtZn", "space_group": "Pm", "property": "surface energy and work function", "of": {"face": "(1 0 -1)", "terminations": ["Zn, with Pd at 0.46 Å, Zn at 0.88 Å and Pt at 1.92 Å beneath it as cut", "Pd, with Pt at 0.52 Å beneath it as cut"]}, "method": {"name": "r²SCAN on a slab", "program": "dft", "known_error": "In our r²SCAN tests, work functions were 0.2 eV too low on average and up to 0.7 (37 faces of 16 crystals), and five elements' mean surface energies within 21% of measurement; compounds' are untested."}, "notes": ["The surface stress is rough: in our test on one face of a metal, it went from 0.8 to 1.9 N/m with the mesh and the thickness.", "The slab's two sides differ, so its energy and stress are their means, and any pair of numbers is in the order of the terminations.", "The slab is bare and stoichiometric. A learned potential (PET-OMat) chose its cut and starting positions, from which r²SCAN relaxed it, with its middle held. A reconstruction may have been missed, and no other thickness was tried.", "The values leave out spin–orbit coupling."], "values": {"mean_surface_energy_J_per_m2": 1.64, "work_function_eV": [4.54, 5.13], "mean_tensile_surface_stress_averaged_over_directions_N_per_m": 2.3, "outer_atoms_move_out_from_slab_middle_A": [{"Zn": -0.14}, {"Pd": -0.2}]}, "structure": {"cell": {"a": 4.604, "b": 2.826, "c": 6.703, "beta": 97.36}, "sites": [["Pd", "1a", 0, 0, 0], ["Pd", "1a", 0.2793, 0, 0.6509], ["Pt", "1a", 0.5608, 0, 0.2964], ["Pt", "1b", 0.7794, 0.5, 0.6487], ["Zn", "1b", 0.0704, 0.5, 0.3274], ["Zn", "1b", 0.4922, 0.5, 0.9698]], "relaxed_in": "r²SCAN", "starting_structure": "a calculated one from the Alexandria database", "slab": {"atoms": 24, "thickness_A": 16.0, "surface_cell": {"a": 2.83, "b": 7.63, "gamma": 90.0}}}, "ground_state": {"method": "r²SCAN", "program": "dft", "energy_above_hull_meV_per_atom": 8, "magnetic_order": "none"}, "notes_on_the_results": {"notes": ["The cut breaks 18.6 Pd–Pt (2.70 to 3.01 Å), 18.6 Pd–Zn (2.60 to 2.72 Å) and 13.9 Pt–Zn (2.67 to 2.69 Å) bonds per nm², for the two new faces together.", "Another cut of this face gives 1.64 J/m², as the mean of its two sides."]}, "run_times": {"this_property": ["The learned potential PET-OMat, first guess at the structure, which DFT may not use (6 atoms): 10 s on 4 vCPUs (AMD EPYC).", "The learned potential PET-OMat, screening and relaxations of candidate slabs, 3 runs (at most 112 atoms): from 35 s (1 face) to 3.5 min (13 faces) on 16 vCPUs (AMD EPYC), summing to 5.1 min.", "r²SCAN relaxation in a fixed cell, 5 runs (cell with vacuum): from 19 s (12 atoms, 104 k-points, 4 steps) to 96 s (36 atoms, 39 k-points, 5 steps) on 16 vCPUs, summing to 4.3 min.", "r²SCAN single point, 9 runs: from 15 s (6 atoms, 2,400 k-points) to 78 s (36 atoms, 100 k-points, cell with vacuum) on 16 vCPUs, summing to 5.4 min.", "Together these used 3.9 vCPU-hours.", "These runs were for 5 cuts of its faces together."]}}